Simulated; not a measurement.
{"material": "ZrIr₃ on β-Ga₂O₃(100)", "family": "contacts to zinc oxide and gallium oxide", "design": {"semiconductor": "beta-Ga2O3", "face": "(100)", "contact": "ZrIr3"}, "name": "ZrIr₃ on β-Ga₂O₃(100)", "semiconductor": "beta-Ga2O3", "semiconductor_face": "(100)", "contact": "ZrIr3", "contact_structure": "relaxed from COD 1523584", "contact_space_group": "Pm-3m", "spin": "none, so any magnetic order is left out", "terminating_element": null, "segregated_element": null, "method": "Periodic cells of alternating semiconductor and contact, each with two interfaces and its own orientation of the contact, which takes the strain. The learned potential PET-MAD chose each cell's endings and arrangement. The DFT code then relaxed all but the semiconductor's middle in r²SCAN (PAW, 480 eV). A barrier joins r²SCAN's Fermi level to the bulk's HSE06 band edges through the electrostatic potential in that middle. It and the interface energy are means of the cell's two interfaces. The interface energy is against the bulk semiconductor and the strained contact, whose strain energy is the learned potential's, at the chemical potentials given, which are in the middle of any range that is left free, and against the pure element for any added atoms. That with no reservoir has each cell at the potentials that favour it least, of those that the two crystals allow. A relaxation has settled once its forces are under 0.12 eV/Å and the next step promises under 0.03 eV, or once they are under 0.35 eV/Å and two steps have gained under 0.03 eV.", "check_against_measurements": {"summary": "This method failed its comparison with measurements on such contacts. Against published electron barriers of 28 contacts on ZnO and β-Ga₂O₃, it was 0.57 eV off (root mean square), and 0.28 eV too low on average. The difference between two contacts was 0.75 eV off, which is worse than the 0.25 eV of predicting none, as it makes barriers vary with the metal far more than measured ones do. Compounds and interface energies are unchecked. That comparison came before the search was made to favour stoichiometric faces, and a rerun of most of its cases was still worse than predicting none. The calculated gaps of ZnO and β-Ga₂O₃ are only 2.50 and 4.19 eV, against a measured 3.35 (as quoted in Allen's thesis, University of Canterbury, 2008) and 4.88 (as quoted by Mock et al., Physical Review B 96, 245205, 2017), so hole barriers are probably too low. So these values are this method's, and aren't known to be a real contact's.", "properties": {}}, "notes": ["every interface is clean and at 0 K; the search lets the outer 3 to 4 Å of each crystal mix, which for a reactive metal can take up most or all of the contact, as that may be only 11 Å thick", "the search is short and can miss the lowest arrangement, and the barriers have no image lowering or band bending", "the k-mesh is shifted to leave out the zone's centre, so states at a band's very edge aren't sampled; a negative barrier means that the Fermi level lies in the band, and its size is rough", "in choosing the cells, any more or less O than a stoichiometric face has was priced at whichever end of the semiconductor's range of chemical potentials favours it least"], "caution": "Some of these results are doubtful; see the notes after them.", "electron_barrier_eV": 0.3, "hole_barrier_eV": 3.89, "hse06_band_gap_eV": 4.19, "interface_energy_J_per_m2": 0.3, "interface_energy_with_no_reservoir_J_per_m2": 1.37, "values_are": "means over the cells", "cells_without_a_result": 0, "barrier_standard_error_eV": 0.19, "barrier_standard_error_is": "from the 0.27 eV by which such a contact's cells usually scatter", "chemical_potentials_against_the_elements_eV": {"Ga": -2.61, "O": -1.74, "Zr": -1.61, "Ir": -0.54}, "cells": [{"contact_face": "(110)", "contact_strains_percent": [3.8, 2.4], "area_angstrom2": 70.6, "formula": "Ga68Ir38O102Zr19", "electron_barrier_eV": 0.35, "hole_barrier_eV": 3.84, "interface_energy_J_per_m2": 0.38, "rough_electron_barriers_at_the_semiconductors_upper_and_lower_faces_from_the_field_in_its_middle_eV": [0.58, 0.11], "k_mesh": [6, 2, 1], "largest_force_eV_per_angstrom": 0.063, "relaxation_settled": true, "thickest_mixed_layer_angstrom": 2.6, "contact_atoms": 57, "contact_atoms_over_3.6_angstrom_from_the_semiconductors": 30, "structure_from_the_learned_potential": {"lattice_angstrom": [[0.0, 5.808, 0.0], [-12.153, 0.0, 0.0], [1.594, 0.473, 39.617]], "species": ["Zr", "Zr", "Zr", "Ir", "Ir", "Ir", "Ir", "Ir", "Ir", "Ir", "Ir", "Ir", "Ir", "Ir", "Zr", "Zr", "Zr", "Ga", "Ga", "Ga", "O", "O", "O", "Zr", "O", "O", "O", "Zr", "O", "Ga", "O", "Ga", "Ga", "Ga", "Ga", "O", "O", "O", "O", "O", "O", "O", "O", "Ga", "Ga", "Ga", "Ga", "Ga", "Ga", "Ga", "Ga", "O", "O", "O", "O", "O", "O", "O", "O", "O", "O", "O", "O", "O", "O", "O", "O", "Ga", "Ga", "Ga", "Ga", "Ga", "Ga", "Ga", "Ga", "O", "O", "O", "O", "O", "O", "O", "O", "Ga", "Ga", "Ga", "Ga", "Ga", "Ga", "Ga", "Ga", "O", "O", "O", "O", "O", "O", "O", "O", "O", "O", "O", "O", "O", "O", "O", "O", "Ga", "Ga", "Ga", "Ga", "Ga", "Ga", "Ga", "Ga", "O", "O", "O", "O", "O", "O", "O", "O", "Ga", "Ga", "Ga", "Ga", "Ga", "Ga", "Ga", "Ga", "O", "O", "O", "O", "O", "O", "O", "O", "O", "O", "O", "O", "O", "O", "O", "O", "Ga", "Ga", "Ga", "Ga", "Ga", "Ga", "Ga", "Ga", "O", "O", "O", "O", "O", "O", "O", "O", "Ga", "Ga", "Ga", "Ga", "Ga", "Ga", "Ga", "O", "O", "Ga", "O", "O", "O", "O", "O", "O", "O", "O", "Ga", "O", "O", "O", "Zr", "Zr", "O", "Ga", "Ga", "Ga", "Zr", "Ir", "Zr", "Ir", "Ir", "Zr", "Ir", "Ir", "Ir", "Ir", "Ir", "Ir", "Ir", "Ir", "Zr", "Ir", "Zr", "Zr", "Ir", "Ir", "Ir", "Ir", "Ir", "Ir", "Zr", "Zr", "Zr", "Ir", "Ir", "Ir", "Ir", "Ir", "Ir", "Ir", "Ir", "Ir"], "cartesian_positions_angstrom": [[-11.283, 3.857, -16.442], [-7.297, 3.836, -16.436], [-3.198, 3.861, -16.393], [-11.259, 0.942, -16.379], [-3.198, 0.955, -16.383], [-7.303, 0.933, -16.344], [-1.167, 2.259, -15.06], [-5.242, 2.297, -15.046], [-5.236, 5.434, -15.034], [-1.17, 5.403, -15.038], [-9.283, 2.383, -14.858], [-9.279, 5.352, -14.855], [-7.108, 3.876, -13.84], [-11.464, 3.769, -13.768], [-3.265, 0.95, -13.679], [-11.26, 0.881, -13.611], [-7.226, 1.063, -13.545], [-1.961, 3.865, -13.351], [-4.493, 3.883, -13.315], [-9.255, 4.045, -12.61], [-4.135, 1.094, -11.504], [-10.91, 1.186, -11.455], [-7.189, 1.543, -11.358], [-11.942, 2.942, -11.12], [-7.717, 4.556, -11.155], [-1.468, 1.513, -11.052], [-4.826, 4.008, -10.952], [-3.1, 2.77, -10.891], [-10.425, 4.254, -10.964], [-6.58, 3.191, -10.728], [-1.535, 4.205, -10.893], [-4.583, 5.709, -10.14], [-7.59, 0.245, -10.067], [-10.568, 0.021, -10.036], [-1.485, 0.006, -9.969], [-6.049, 0.087, -9.076], [-3.083, 0.016, -9.068], [-9.08, 0.228, -9.024], [-12.094, 0.04, -9.018], [-6.168, 2.873, -8.911], [-12.112, 2.873, -8.981], [-9.084, 2.936, -8.908], [-3.075, 2.86, -8.861], [-10.566, 2.932, -7.899], [-4.642, 2.924, -7.825], [-7.686, 2.956, -7.797], [-1.46, 2.916, -7.86], [-3.047, 5.745, -7.066], [-6.084, 5.777, -7.045], [-9.116, 5.776, -7.042], [-12.124, 5.755, -7.04], [-1.511, 4.554, -7.083], [-4.579, 4.554, -7.042], [-7.584, 4.59, -6.988], [-10.624, 4.555, -7.028], [-1.519, 1.328, -6.937], [-4.57, 1.335, -6.909], [-7.572, 1.347, -6.871], [-10.648, 1.353, -6.89], [-3.033, 0.144, -5.096], [-0.019, 0.149, -5.074], [-9.122, 0.156, -5.063], [-6.055, 0.155, -5.061], [-3.038, 2.77, -4.931], [0.0, 2.77, -4.931], [-9.115, 2.77, -4.931], [-6.076, 2.77, -4.931], [-1.519, 1.561, -4.864], [-10.634, 1.561, -4.864], [-7.596, 1.561, -4.864], [-4.557, 1.561, -4.864], [-3.038, 4.38, -4.054], [0.0, 4.38, -4.054], [-9.115, 4.38, -4.054], [-6.076, 4.38, -4.054], [-1.519, 4.423, -3.02], [-10.634, 4.423, -3.02], [-7.596, 4.423, -3.02], [-4.557, 4.423, -3.02], [-1.519, 1.426, -2.931], [-10.634, 1.426, -2.931], [-7.596, 1.426, -2.931], [-4.557, 1.426, -2.931], [0.0, 1.469, -1.897], [-9.115, 1.469, -1.897], [-6.076, 1.469, -1.897], [-3.038, 1.469, -1.897], [-1.519, 4.288, -1.087], [-10.634, 4.288, -1.087], [-7.596, 4.288, -1.087], [-4.557, 4.288, -1.087], [0.0, 3.079, -1.02], [-9.115, 3.079, -1.02], [-6.076, 3.079, -1.02], [-3.038, 3.079, -1.02], [0.0, 5.69, -0.913], [-9.115, 5.69, -0.913], [-6.076, 5.69, -0.913], [-3.038, 5.69, -0.913], [-1.519, 4.504, 0.913], [-10.634, 4.504, 0.913], [-7.596, 4.504, 0.913], [-4.557, 4.504, 0.913], [-1.519, 1.308, 1.02], [-10.634, 1.308, 1.02], [-7.596, 1.308, 1.02], [-4.557, 1.308, 1.02], [0.0, 0.099, 1.087], [-9.115, 0.099, 1.087], [-6.076, 0.099, 1.087], [-3.038, 0.099, 1.087], [-1.519, 2.918, 1.897], [-10.634, 2.918, 1.897], [-7.596, 2.918, 1.897], [-4.557, 2.918, 1.897], [0.0, 2.961, 2.931], [-9.115, 2.961, 2.931], [-6.076, 2.961, 2.931], [-3.038, 2.961, 2.931], [0.0, 5.772, 3.02], [-9.115, 5.772, 3.02], [-6.076, 5.772, 3.02], [-3.038, 5.772, 3.02], [-10.634, 0.006, 4.054], [-7.596, 0.006, 4.054], [-4.557, 0.006, 4.054], [-1.519, 0.006, 4.054], [0.0, 2.826, 4.864], [-9.115, 2.826, 4.864], [-6.076, 2.826, 4.864], [-3.038, 2.826, 4.864], [-10.634, 1.616, 4.931], [-7.596, 1.616, 4.931], [-4.557, 1.616, 4.931], [-1.519, 1.616, 4.931], [-10.637, 4.232, 5.066], [-7.6, 4.236, 5.065], [-4.549, 4.233, 5.062], [-1.518, 4.234, 5.073], [-6.075, 3.062, 6.88], [-9.126, 3.05, 6.896], [-3.032, 3.038, 6.908], [-12.146, 3.033, 6.911], [-9.134, 5.666, 6.996], [-3.033, 5.646, 7.012], [-6.075, 5.639, 7.007], [-12.145, 5.637, 7.018], [-4.547, 4.444, 7.025], [-7.619, 4.459, 7.028], [-10.633, 4.438, 7.049], [-1.515, 4.438, 7.051], [-6.077, 1.469, 7.8], [-3.015, 1.452, 7.868], [-9.136, 1.467, 7.862], [-12.129, 1.444, 7.868], [-1.49, 1.425, 8.918], [-7.586, 1.514, 8.861], [-4.574, 1.478, 8.882], [-10.632, 1.474, 8.962], [-7.636, 4.375, 8.99], [-4.554, 4.319, 9.003], [-1.525, 4.313, 9.028], [-10.626, 4.322, 9.04], [-6.096, 4.506, 9.924], [-12.152, 4.288, 10.025], [-3.055, 4.282, 10.05], [-9.121, 4.396, 10.092], [-7.648, 1.454, 10.76], [-1.492, 1.46, 10.838], [-4.587, 1.521, 10.777], [-3.009, 2.635, 10.887], [-0.003, 2.711, 11.047], [-10.532, 1.58, 10.903], [-6.102, 0.265, 10.933], [-9.096, 0.199, 11.008], [-9.034, 2.782, 11.005], [-3.008, 0.112, 10.991], [-0.02, 0.047, 11.088], [-6.179, 2.865, 11.003], [-4.358, 4.216, 12.324], [-10.631, 4.225, 12.988], [-6.105, 3.575, 12.749], [-4.598, 1.555, 12.984], [-1.584, 1.135, 12.975], [-10.688, 1.506, 13.018], [-11.917, 5.683, 13.225], [-3.346, 5.73, 13.137], [-7.563, 1.328, 13.499], [-11.819, 2.965, 13.754], [-7.693, 5.179, 13.814], [-3.603, 3.095, 13.86], [-9.352, 1.534, 14.799], [-1.605, 4.278, 14.856], [-5.895, 1.417, 14.942], [-5.629, 4.334, 15.08], [-9.648, 4.403, 14.973], [-1.611, 1.43, 15.216], [-3.665, 5.781, 16.248], [-11.709, 5.816, 16.223], [-11.672, 2.804, 16.302], [-3.684, 2.794, 16.372], [-7.695, 2.968, 16.41], [-7.71, 5.751, 16.438], [-9.717, 1.416, 17.651], [-5.664, 1.415, 17.702], [-1.587, 4.325, 17.664], [-1.602, 1.404, 17.804], [-5.634, 4.338, 17.797], [-9.78, 4.332, 17.745], [-7.693, 5.785, 19.14], [-11.746, 5.777, 19.082], [-3.619, 5.772, 19.085], [-7.692, 2.861, 19.126], [-11.748, 2.871, 19.091], [-3.613, 2.872, 19.101], [-9.727, 1.42, 20.451], [-1.616, 1.418, 20.502], [-5.65, 1.42, 20.482], [-9.708, 4.32, 20.481], [-1.607, 4.322, 20.479], [-5.66, 4.322, 20.486], [-7.695, 2.846, 21.876], [-11.734, 2.875, 21.851], [-3.634, 2.879, 21.855], [-7.692, 5.788, 21.885], [-11.728, 5.763, 21.846], [-3.641, 5.765, 21.857]]}, "structure_relaxed_in_r2scan": {"lattice_angstrom": [[0.0, 5.808, 0.0], [-12.153, 0.0, 0.0], [1.672, 0.502, 39.53]], "species": ["Zr", "Zr", "Zr", "Ir", "Ir", "Ir", "Ir", "Ir", "Ir", "Ir", "Ir", "Ir", "Ir", "Ir", "Zr", "Zr", "Zr", "Ga", "Ga", "Ga", "O", "O", "O", "Zr", "O", "O", "O", "Zr", "O", "Ga", "O", "Ga", "Ga", "Ga", "Ga", "O", "O", "O", "O", "O", "O", "O", "O", "Ga", "Ga", "Ga", "Ga", "Ga", "Ga", "Ga", "Ga", "O", "O", "O", "O", "O", "O", "O", "O", "O", "O", "O", "O", "O", "O", "O", "O", "Ga", "Ga", "Ga", "Ga", "Ga", "Ga", "Ga", "Ga", "O", "O", "O", "O", "O", "O", "O", "O", "Ga", "Ga", "Ga", "Ga", "Ga", "Ga", "Ga", "Ga", "O", "O", "O", "O", "O", "O", "O", "O", "O", "O", "O", "O", "O", "O", "O", "O", "Ga", "Ga", "Ga", "Ga", "Ga", "Ga", "Ga", "Ga", "O", "O", "O", "O", "O", "O", "O", "O", "Ga", "Ga", "Ga", "Ga", "Ga", "Ga", "Ga", "Ga", "O", "O", "O", "O", "O", "O", "O", "O", "O", "O", "O", "O", "O", "O", "O", "O", "Ga", "Ga", "Ga", "Ga", "Ga", "Ga", "Ga", "Ga", "O", "O", "O", "O", "O", "O", "O", "O", "Ga", "Ga", "Ga", "Ga", "Ga", "Ga", "Ga", "O", "O", "Ga", "O", "O", "O", "O", "O", "O", "O", "O", "Ga", "O", "O", "O", "Zr", "Zr", "O", "Ga", "Ga", "Ga", "Zr", "Ir", "Zr", "Ir", "Ir", "Zr", "Ir", "Ir", "Ir", "Ir", "Ir", "Ir", "Ir", "Ir", "Zr", "Ir", "Zr", "Zr", "Ir", "Ir", "Ir", "Ir", "Ir", "Ir", "Zr", "Zr", "Zr", "Ir", "Ir", "Ir", "Ir", "Ir", "Ir", "Ir", "Ir", "Ir"], "cartesian_positions_angstrom": [[-11.35, 3.82, -16.416], [-7.344, 3.795, -16.394], [-3.27, 3.827, -16.368], [-11.296, 0.903, -16.355], [-3.273, 0.91, -16.349], [-7.387, 0.906, -16.34], [-1.229, 2.19, -15.026], [-5.333, 2.253, -14.994], [-5.346, 5.428, -15.001], [-1.204, 5.396, -15.008], [-9.339, 2.36, -14.83], [-9.325, 5.303, -14.817], [-7.168, 3.842, -13.779], [-11.569, 3.705, -13.724], [-3.347, 0.927, -13.664], [-11.27, 0.836, -13.575], [-7.331, 1.031, -13.504], [-2.064, 3.819, -13.411], [-4.606, 3.866, -13.312], [-9.335, 3.996, -12.625], [-4.1, 1.073, -11.462], [-10.931, 1.166, -11.441], [-7.18, 1.494, -11.328], [-11.94, 2.978, -11.202], [-7.719, 4.53, -11.066], [-1.46, 1.527, -10.995], [-4.813, 3.991, -10.902], [-3.09, 2.76, -10.848], [-10.416, 4.24, -10.898], [-6.58, 3.164, -10.774], [-1.557, 4.199, -10.869], [-4.579, 5.691, -10.118], [-7.583, 0.214, -10.026], [-10.574, 0.023, -10.022], [-1.48, 0.002, -9.971], [-6.031, 0.102, -9.027], [-3.074, 0.004, -9.031], [-9.087, 0.224, -8.985], [-12.101, 0.032, -8.983], [-6.168, 2.886, -8.901], [-12.119, 2.878, -8.943], [-9.093, 2.926, -8.868], [-3.079, 2.855, -8.813], [-10.588, 2.936, -7.895], [-4.654, 2.925, -7.82], [-7.679, 2.955, -7.799], [-1.454, 2.918, -7.855], [-3.043, 5.738, -7.06], [-6.081, 5.774, -7.044], [-9.118, 5.772, -7.043], [-12.124, 5.75, -7.035], [-1.513, 4.545, -7.026], [-4.578, 4.546, -6.996], [-7.582, 4.585, -6.961], [-10.623, 4.55, -6.977], [-1.525, 1.326, -6.898], [-4.572, 1.336, -6.876], [-7.569, 1.346, -6.844], [-10.649, 1.348, -6.857], [-3.035, 0.152, -5.062], [-0.016, 0.158, -5.039], [-9.115, 0.165, -5.033], [-6.055, 0.163, -5.03], [-3.038, 2.77, -4.931], [0.0, 2.77, -4.931], [-9.115, 2.77, -4.931], [-6.076, 2.77, -4.931], [-1.519, 1.561, -4.864], [-10.634, 1.561, -4.864], [-7.596, 1.561, -4.864], [-4.557, 1.561, -4.864], [-3.038, 4.38, -4.054], [0.0, 4.38, -4.054], [-9.115, 4.38, -4.054], [-6.076, 4.38, -4.054], [-1.519, 4.423, -3.02], [-10.634, 4.423, -3.02], [-7.596, 4.423, -3.02], [-4.557, 4.423, -3.02], [-1.519, 1.426, -2.931], [-10.634, 1.426, -2.931], [-7.596, 1.426, -2.931], [-4.557, 1.426, -2.931], [0.0, 1.469, -1.897], [-9.115, 1.469, -1.897], [-6.076, 1.469, -1.897], [-3.038, 1.469, -1.897], [-1.519, 4.288, -1.087], [-10.634, 4.288, -1.087], [-7.596, 4.288, -1.087], [-4.557, 4.288, -1.087], [0.0, 3.079, -1.02], [-9.115, 3.079, -1.02], [-6.076, 3.079, -1.02], [-3.038, 3.079, -1.02], [0.0, 5.69, -0.913], [-9.115, 5.69, -0.913], [-6.076, 5.69, -0.913], [-3.038, 5.69, -0.913], [-1.519, 4.504, 0.913], [-10.634, 4.504, 0.913], [-7.596, 4.504, 0.913], [-4.557, 4.504, 0.913], [-1.519, 1.308, 1.02], [-10.634, 1.308, 1.02], [-7.596, 1.308, 1.02], [-4.557, 1.308, 1.02], [0.0, 0.099, 1.087], [-9.115, 0.099, 1.087], [-6.076, 0.099, 1.087], [-3.038, 0.099, 1.087], [-1.519, 2.918, 1.897], [-10.634, 2.918, 1.897], [-7.596, 2.918, 1.897], [-4.557, 2.918, 1.897], [0.0, 2.961, 2.931], [-9.115, 2.961, 2.931], [-6.076, 2.961, 2.931], [-3.038, 2.961, 2.931], [0.0, 5.772, 3.02], [-9.115, 5.772, 3.02], [-6.076, 5.772, 3.02], [-3.038, 5.772, 3.02], [-10.634, 0.006, 4.054], [-7.596, 0.006, 4.054], [-4.557, 0.006, 4.054], [-1.519, 0.006, 4.054], [0.0, 2.826, 4.864], [-9.115, 2.826, 4.864], [-6.076, 2.826, 4.864], [-3.038, 2.826, 4.864], [-10.634, 1.616, 4.931], [-7.596, 1.616, 4.931], [-4.557, 1.616, 4.931], [-1.519, 1.616, 4.931], [-10.635, 4.22, 5.025], [-7.598, 4.225, 5.026], [-4.553, 4.223, 5.025], [-1.522, 4.224, 5.035], [-6.078, 3.058, 6.859], [-9.122, 3.05, 6.867], [-3.039, 3.041, 6.878], [-12.146, 3.039, 6.876], [-9.128, 5.672, 6.943], [-3.042, 5.658, 6.959], [-6.078, 5.651, 6.959], [-12.144, 5.642, 6.956], [-4.55, 4.449, 7.02], [-7.616, 4.461, 7.019], [-10.631, 4.443, 7.041], [-1.52, 4.448, 7.048], [-6.082, 1.464, 7.815], [-3.024, 1.451, 7.869], [-9.126, 1.46, 7.859], [-12.126, 1.44, 7.849], [-1.488, 1.41, 8.867], [-7.588, 1.512, 8.855], [-4.576, 1.484, 8.871], [-10.629, 1.468, 8.914], [-7.64, 4.381, 8.951], [-4.559, 4.332, 8.964], [-1.539, 4.32, 8.984], [-10.628, 4.33, 8.988], [-6.101, 4.501, 9.9], [-12.16, 4.287, 9.988], [-3.066, 4.287, 10.045], [-9.129, 4.389, 10.066], [-7.649, 1.454, 10.798], [-1.486, 1.443, 10.819], [-4.575, 1.526, 10.802], [-2.984, 2.62, 10.795], [-0.005, 2.691, 10.936], [-10.55, 1.565, 10.896], [-6.102, 0.27, 10.878], [-9.105, 0.199, 10.95], [-9.048, 2.769, 10.938], [-3.002, 0.122, 10.935], [-0.004, 0.052, 11.016], [-6.187, 2.878, 10.969], [-4.316, 4.199, 12.221], [-10.666, 4.204, 12.916], [-6.078, 3.684, 12.703], [-4.57, 1.565, 12.89], [-1.583, 1.074, 12.916], [-10.708, 1.515, 12.953], [-11.923, 5.659, 13.208], [-3.353, 5.702, 13.119], [-7.592, 1.296, 13.387], [-11.764, 2.958, 13.796], [-7.702, 5.134, 13.812], [-3.632, 3.09, 13.851], [-9.313, 1.497, 14.74], [-1.603, 4.259, 14.793], [-5.934, 1.412, 14.862], [-5.613, 4.321, 15.018], [-9.667, 4.357, 14.946], [-1.614, 1.436, 15.162], [-3.643, 5.777, 16.176], [-11.721, 5.817, 16.153], [-11.657, 2.813, 16.309], [-3.688, 2.798, 16.356], [-7.687, 2.95, 16.354], [-7.696, 5.73, 16.376], [-9.7, 1.389, 17.628], [-5.661, 1.387, 17.658], [-1.576, 4.328, 17.603], [-1.597, 1.412, 17.757], [-5.626, 4.323, 17.743], [-9.755, 4.337, 17.697], [-7.675, 5.778, 19.093], [-11.731, 5.786, 19.051], [-3.61, 5.769, 19.051], [-7.679, 2.822, 19.061], [-11.734, 2.856, 19.055], [-3.594, 2.875, 19.066], [-9.712, 1.408, 20.415], [-1.599, 1.414, 20.457], [-5.636, 1.414, 20.423], [-9.706, 4.308, 20.431], [-1.593, 4.319, 20.422], [-5.645, 4.315, 20.439], [-7.678, 2.871, 21.816], [-11.727, 2.898, 21.815], [-3.615, 2.886, 21.812], [-7.67, 5.747, 21.828], [-11.716, 5.722, 21.797], [-3.634, 5.736, 21.805]]}}, {"contact_face": "(111)", "contact_strains_percent": [3.8, -5.9], "area_angstrom2": 52.9, "formula": "Ga40Ir36O60Zr16", "electron_barrier_eV": 0.25, "hole_barrier_eV": 3.94, "interface_energy_J_per_m2": 0.23, "k_mesh": [6, 4, 1], "largest_force_eV_per_angstrom": 0.09, "relaxation_settled": true, "thickest_mixed_layer_angstrom": 0.4, "contact_atoms": 52, "contact_atoms_over_3.6_angstrom_from_the_semiconductors": 34, "structure_from_the_learned_potential": {"lattice_angstrom": [[0.0, 5.808, 0.0], [-9.115, 0.0, 0.0], [1.813, 1.747, 35.978]], "species": ["Zr", "Zr", "Ir", "Ir", "Ir", "Ir", "Ir", "Ir", "Ir", "Ir", "Ir", "Ir", "Zr", "Ir", "Ir", "Zr", "Ga", "Ga", "Zr", "Zr", "O", "O", "O", "O", "O", "O", "Ga", "Ga", "Ga", "Ga", "Ga", "Ga", "O", "O", "O", "O", "O", "O", "O", "O", "O", "O", "O", "O", "Ga", "Ga", "Ga", "Ga", "Ga", "Ga", "O", "O", "O", "O", "O", "O", "Ga", "Ga", "Ga", "Ga", "Ga", "Ga", "O", "O", "O", "O", "O", "O", "O", "O", "O", "O", "O", "O", "Ga", "Ga", "Ga", "Ga", "Ga", "Ga", "O", "O", "O", "O", "O", "O", "Ga", "Ga", "Ga", "Ga", "Ga", "Ga", "O", "O", "O", "O", "O", "O", "O", "O", "O", "O", "O", "O", "Ga", "Ga", "Ga", "Ga", "Ga", "Ga", "O", "O", "O", "O", "O", "O", "Zr", "Zr", "Ga", "Ga", "Zr", "Ir", "Ir", "Zr", "Ir", "Ir", "Ir", "Ir", "Ir", "Ir", "Ir", "Ir", "Ir", "Ir", "Zr", "Zr", "Ir", "Ir", "Zr", "Zr", "Ir", "Ir", "Ir", "Ir", "Ir", "Ir", "Zr", "Zr", "Ir", "Ir", "Ir", "Ir"], "cartesian_positions_angstrom": [[-1.588, 1.332, -14.586], [-6.145, 4.218, -14.575], [-1.597, 4.222, -14.551], [-6.161, 1.318, -14.55], [-3.879, 5.691, -14.541], [-8.445, 5.637, -14.528], [-3.88, 2.751, -14.539], [-8.439, 2.808, -14.522], [-6.875, 5.715, -12.286], [-2.258, 5.701, -12.287], [-9.122, 1.323, -12.252], [-6.859, 2.753, -12.246], [-4.566, 1.318, -12.281], [-2.277, 2.755, -12.244], [-4.54, 4.223, -12.24], [-9.127, 4.206, -12.15], [-6.088, 4.307, -10.358], [-3.03, 4.311, -10.335], [-7.505, 1.189, -9.971], [-1.61, 1.2, -9.953], [-9.107, 0.21, -9.063], [-2.906, 5.721, -9.003], [-6.214, 5.72, -9.003], [0.002, 2.859, -8.892], [-6.192, 2.843, -8.864], [-2.923, 2.849, -8.862], [-4.559, 2.845, -7.891], [-7.673, 3.043, -7.681], [-1.438, 3.043, -7.679], [-9.112, 0.046, -7.071], [-3.067, 5.714, -7.071], [-6.048, 5.716, -7.072], [-4.558, 4.46, -7.044], [-4.556, 1.283, -6.937], [-1.523, 1.373, -6.911], [-1.474, 4.617, -6.874], [-7.59, 1.375, -6.905], [-7.637, 4.615, -6.869], [-3.057, 0.15, -5.093], [0.0, 0.188, -5.053], [-6.055, 0.151, -5.092], [-3.038, 2.77, -4.931], [0.0, 2.77, -4.931], [-6.076, 2.77, -4.931], [-1.519, 1.561, -4.864], [-7.596, 1.561, -4.864], [-4.557, 1.561, -4.864], [-3.038, 4.38, -4.054], [0.0, 4.38, -4.054], [-6.076, 4.38, -4.054], [-1.519, 4.423, -3.02], [-7.596, 4.423, -3.02], [-4.557, 4.423, -3.02], [-1.519, 1.426, -2.931], [-7.596, 1.426, -2.931], [-4.557, 1.426, -2.931], [0.0, 1.469, -1.897], [-6.076, 1.469, -1.897], [-3.038, 1.469, -1.897], [-1.519, 4.288, -1.087], [-7.596, 4.288, -1.087], [-4.557, 4.288, -1.087], [0.0, 3.079, -1.02], [-6.076, 3.079, -1.02], [-3.038, 3.079, -1.02], [0.0, 5.69, -0.913], [-6.076, 5.69, -0.913], [-3.038, 5.69, -0.913], [-1.519, 4.504, 0.913], [-7.596, 4.504, 0.913], [-4.557, 4.504, 0.913], [-1.519, 1.308, 1.02], [-7.596, 1.308, 1.02], [-4.557, 1.308, 1.02], [0.0, 0.099, 1.087], [-6.076, 0.099, 1.087], [-3.038, 0.099, 1.087], [-1.519, 2.918, 1.897], [-7.596, 2.918, 1.897], [-4.557, 2.918, 1.897], [0.0, 2.961, 2.931], [-6.076, 2.961, 2.931], [-3.038, 2.961, 2.931], [0.0, 5.772, 3.02], [-6.076, 5.772, 3.02], [-3.038, 5.772, 3.02], [-7.596, 0.006, 4.054], [-4.557, 0.006, 4.054], [-1.519, 0.006, 4.054], [0.0, 2.826, 4.864], [-6.076, 2.826, 4.864], [-3.038, 2.826, 4.864], [-7.596, 1.616, 4.931], [-4.557, 1.616, 4.931], [-1.519, 1.616, 4.931], [-7.576, 4.237, 5.093], [-4.578, 4.236, 5.091], [-1.518, 4.199, 5.053], [-2.996, 5.582, 6.87], [-3.043, 3.012, 6.905], [-0.045, 5.579, 6.876], [-9.11, 3.013, 6.913], [-6.078, 3.104, 6.935], [-6.076, 5.735, 7.046], [-7.568, 4.482, 7.07], [-4.586, 4.48, 7.069], [-1.522, 4.341, 7.069], [-2.96, 1.345, 7.685], [-0.082, 1.344, 7.685], [-6.073, 1.544, 7.892], [-7.708, 1.538, 8.862], [-4.441, 1.544, 8.865], [-1.523, 1.53, 8.898], [-4.416, 4.475, 8.999], [-7.725, 4.475, 9.004], [-1.526, 4.178, 9.063], [-9.023, 3.189, 9.955], [-3.128, 3.198, 9.969], [-7.593, 0.076, 10.331], [-4.544, 0.077, 10.353], [-1.506, 0.18, 12.159], [-6.091, 0.155, 12.24], [-8.356, 1.627, 12.238], [-6.067, 3.067, 12.284], [-3.774, 1.634, 12.248], [-1.513, 3.057, 12.257], [-8.374, 4.495, 12.287], [-3.758, 4.474, 12.283], [-2.196, 1.572, 14.524], [-6.754, 1.632, 14.538], [-2.188, 4.554, 14.528], [-6.755, 4.497, 14.542], [-4.471, 3.064, 14.553], [-9.036, 0.16, 14.553], [-4.49, 0.167, 14.574], [-9.047, 3.054, 14.584], [-7.473, 3.065, 16.858], [-2.917, 0.16, 16.846], [-7.469, 0.164, 16.845], [-2.91, 3.068, 16.829], [-0.635, 4.524, 16.845], [-5.197, 1.616, 16.85], [-0.639, 1.608, 16.849], [-5.196, 4.512, 16.85], [-5.903, 0.162, 19.133], [-1.346, 3.064, 19.12], [-5.915, 3.064, 19.15], [-1.355, 0.161, 19.133], [-8.187, 1.602, 19.133], [-3.626, 4.511, 19.128], [-8.183, 4.526, 19.132], [-3.627, 1.622, 19.131]]}, "structure_relaxed_in_r2scan": {"lattice_angstrom": [[0.0, 5.808, 0.0], [-9.115, 0.0, 0.0], [1.882, 1.743, 35.996]], "species": ["Zr", "Zr", "Ir", "Ir", "Ir", "Ir", "Ir", "Ir", "Ir", "Ir", "Ir", "Ir", "Zr", "Ir", "Ir", "Zr", "Ga", "Ga", "Zr", "Zr", "O", "O", "O", "O", "O", "O", "Ga", "Ga", "Ga", "Ga", "Ga", "Ga", "O", "O", "O", "O", "O", "O", "O", "O", "O", "O", "O", "O", "Ga", "Ga", "Ga", "Ga", "Ga", "Ga", "O", "O", "O", "O", "O", "O", "Ga", "Ga", "Ga", "Ga", "Ga", "Ga", "O", "O", "O", "O", "O", "O", "O", "O", "O", "O", "O", "O", "Ga", "Ga", "Ga", "Ga", "Ga", "Ga", "O", "O", "O", "O", "O", "O", "Ga", "Ga", "Ga", "Ga", "Ga", "Ga", "O", "O", "O", "O", "O", "O", "O", "O", "O", "O", "O", "O", "Ga", "Ga", "Ga", "Ga", "Ga", "Ga", "O", "O", "O", "O", "O", "O", "Zr", "Zr", "Ga", "Ga", "Zr", "Ir", "Ir", "Zr", "Ir", "Ir", "Ir", "Ir", "Ir", "Ir", "Ir", "Ir", "Ir", "Ir", "Zr", "Zr", "Ir", "Ir", "Zr", "Zr", "Ir", "Ir", "Ir", "Ir", "Ir", "Ir", "Zr", "Zr", "Ir", "Ir", "Ir", "Ir"], "cartesian_positions_angstrom": [[-1.626, 1.333, -14.551], [-6.173, 4.221, -14.544], [-1.593, 4.228, -14.62], [-6.164, 1.315, -14.597], [-3.901, 5.666, -14.55], [-8.465, 5.667, -14.531], [-3.9, 2.779, -14.556], [-8.456, 2.783, -14.53], [-6.891, 5.727, -12.244], [-2.295, 5.668, -12.256], [-9.115, 1.338, -12.3], [-6.882, 2.761, -12.202], [-4.564, 1.323, -12.334], [-2.306, 2.778, -12.208], [-4.551, 4.221, -12.292], [-9.136, 4.218, -12.233], [-6.065, 4.33, -10.36], [-3.062, 4.301, -10.311], [-7.51, 1.192, -9.953], [-1.653, 1.168, -10.037], [-9.127, 0.246, -9.03], [-2.925, 5.714, -8.966], [-6.216, 5.717, -8.976], [0.036, 2.879, -8.843], [-6.181, 2.836, -8.85], [-2.926, 2.832, -8.834], [-4.554, 2.848, -7.885], [-7.644, 3.053, -7.67], [-1.43, 3.03, -7.698], [-9.118, 0.041, -7.089], [-3.059, 5.706, -7.071], [-6.046, 5.719, -7.069], [-4.561, 4.454, -6.993], [-4.558, 1.288, -6.897], [-1.516, 1.377, -6.852], [-1.471, 4.6, -6.848], [-7.585, 1.383, -6.857], [-7.631, 4.621, -6.83], [-3.058, 0.155, -5.053], [0.001, 0.191, -5.011], [-6.052, 0.16, -5.045], [-3.038, 2.77, -4.931], [0.0, 2.77, -4.931], [-6.076, 2.77, -4.931], [-1.519, 1.561, -4.864], [-7.596, 1.561, -4.864], [-4.557, 1.561, -4.864], [-3.038, 4.38, -4.054], [0.0, 4.38, -4.054], [-6.076, 4.38, -4.054], [-1.519, 4.423, -3.02], [-7.596, 4.423, -3.02], [-4.557, 4.423, -3.02], [-1.519, 1.426, -2.931], [-7.596, 1.426, -2.931], [-4.557, 1.426, -2.931], [0.0, 1.469, -1.897], [-6.076, 1.469, -1.897], [-3.038, 1.469, -1.897], [-1.519, 4.288, -1.087], [-7.596, 4.288, -1.087], [-4.557, 4.288, -1.087], [0.0, 3.079, -1.02], [-6.076, 3.079, -1.02], [-3.038, 3.079, -1.02], [0.0, 5.69, -0.913], [-6.076, 5.69, -0.913], [-3.038, 5.69, -0.913], [-1.519, 4.504, 0.913], [-7.596, 4.504, 0.913], [-4.557, 4.504, 0.913], [-1.519, 1.308, 1.02], [-7.596, 1.308, 1.02], [-4.557, 1.308, 1.02], [0.0, 0.099, 1.087], [-6.076, 0.099, 1.087], [-3.038, 0.099, 1.087], [-1.519, 2.918, 1.897], [-7.596, 2.918, 1.897], [-4.557, 2.918, 1.897], [0.0, 2.961, 2.931], [-6.076, 2.961, 2.931], [-3.038, 2.961, 2.931], [0.0, 5.772, 3.02], [-6.076, 5.772, 3.02], [-3.038, 5.772, 3.02], [-7.596, 0.006, 4.054], [-4.557, 0.006, 4.054], [-1.519, 0.006, 4.054], [0.0, 2.826, 4.864], [-6.076, 2.826, 4.864], [-3.038, 2.826, 4.864], [-7.596, 1.616, 4.931], [-4.557, 1.616, 4.931], [-1.519, 1.616, 4.931], [-7.577, 4.231, 5.053], [-4.583, 4.227, 5.045], [-1.521, 4.196, 5.011], [-3.004, 5.573, 6.83], [-3.05, 3.003, 6.857], [-0.05, 5.593, 6.848], [-9.119, 3.009, 6.852], [-6.077, 3.098, 6.897], [-6.075, 5.74, 6.993], [-7.577, 4.487, 7.072], [-4.59, 4.475, 7.069], [-1.517, 4.345, 7.089], [-2.991, 1.333, 7.671], [-0.091, 1.356, 7.698], [-6.082, 1.538, 7.885], [-7.71, 1.553, 8.834], [-4.455, 1.551, 8.85], [-1.556, 1.507, 8.843], [-4.422, 4.478, 8.976], [-7.714, 4.478, 8.966], [-1.512, 4.14, 9.03], [-8.987, 3.217, 10.036], [-3.13, 3.195, 9.954], [-7.579, 0.085, 10.311], [-4.576, 0.056, 10.361], [-1.509, 0.167, 12.233], [-6.092, 0.163, 12.292], [-8.338, 1.606, 12.207], [-6.08, 3.062, 12.334], [-3.762, 1.625, 12.203], [-1.528, 3.047, 12.3], [-8.349, 4.526, 12.256], [-3.753, 4.465, 12.244], [-2.189, 1.602, 14.53], [-6.745, 1.606, 14.556], [-2.18, 4.526, 14.531], [-6.745, 4.527, 14.55], [-4.481, 3.07, 14.598], [-9.052, 0.157, 14.62], [-4.472, 0.164, 14.544], [-9.019, 3.052, 14.551], [-7.454, 3.064, 16.856], [-2.893, 0.161, 16.844], [-7.447, 0.158, 16.883], [-2.888, 3.065, 16.868], [-0.61, 4.507, 16.839], [-5.168, 1.601, 16.848], [-0.611, 1.622, 16.84], [-5.166, 4.523, 16.843], [-5.872, 0.159, 19.152], [-1.311, 3.064, 19.14], [-5.876, 3.063, 19.128], [-1.318, 0.162, 19.114], [-8.155, 1.621, 19.157], [-3.598, 4.527, 19.148], [-8.154, 4.506, 19.156], [-3.599, 1.605, 19.153]]}}], "notes_on_the_results": {"notes": ["in cell 1 one or more of the contact's atoms have at least four O neighbours, as in their oxide, which the mixed layer's thickness can miss; the barrier is that of this reacted interface", "at electron barriers under 0.31 eV the Fermi level is inside r²SCAN's own conduction band, whose electrons may hold the barrier up", "in 1 of its 2 cells the two crystals have mixed, so the interface isn't abrupt: the barrier there is that of the mixed layer found, and not of the contact's own crystal and face, and the interface energy includes the heat of that reaction, as far as this thin cell and short search let it go", "the search could add or remove atoms at the chemical potentials given, as if from a reservoir, and the interface energy includes what that gained; had the two crystals been their only source, with pure elements left over, the same cells would give 1.37 J/m², or less if those elements reacted in turn", "the valence edge is the highest level on the k-mesh, without spin–orbit coupling, so the gap and the hole barrier may be a little over this method's converged values"]}, "run_times": ["structure search with the learned potential PET-MAD, 4 runs (152 to 241 atoms): 828 to 1,677 s each on 16 vCPUs (AMD EPYC).", "r²SCAN relaxation, 2 runs (152 to 227 atoms): 198 to 447 s each on 16 vCPUs (AMD EPYC).", "r²SCAN single point (227 atoms): 259 s on 60 vCPUs (AMD EPYC).", "r²SCAN single point (152 atoms): 391 s on 16 vCPUs (Intel Xeon)."]}